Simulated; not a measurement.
{"fragment": "CH2CHI", "formula": "C2H3I", "face": "Pt(111)", "about": "Part of a network of reactions for the thermal atomic layer deposition of Pt on itself. The slab was cut from the crystal at rev-vdW-DF2's lattice (a = 3.954 Å), and is 6.8 Å thick, with its lowest 50% of atoms held. In rev-vdW-DF2's tests of this slab with Cl, CO and an adatom, a finer k-mesh than the energies' moved an energy of adsorption by up to 0.02 eV (1.5%), a wider cell (where the site was the same) by 0.03 eV (1.7%), and more held layers by 0.04 eV (2.7%), where the percentages are of those energies' mean size.", "method": "Plane-wave PAW DFT. rev-vdW-DF2 made the structures and vibrations, from starts that learned potentials proposed, and r²SCAN+rVV10, optB88-vdW and RPBE are single points on those structures. optB88-vdW is close kin to rev-vdW-DF2, so their agreement shows little, and RPBE has no dispersion, so it binds large fragments too weakly. A star marks what is adsorbed. Each fragment is alone in its cell on a clean face, where a film that grows is crowded and rough. Energies are electronic, with no zero-point energy unless they say so. The slab is Pt76, with its lowest 38 atoms held, in a cell of 1.29 nm² by 22.5 Å, with a dipole correction. Its k-mesh is 2×2 shifted for structures and 3×3 shifted for energies, which are extrapolated from a Gaussian smearing of 0.2 eV. Each energy had a search for lower electronic states. rev-vdW-DF2's also tested for a magnet, and the other methods have spin only where it found one. Free molecules and solids were relaxed in rev-vdW-DF2 too, in cells and meshes of their own, and each method has one cutoff for them and the slab. Atoms count as bonded within 1.22 times the sum of their covalent radii plus 0.1 Å, and hollows of different stacking aren't told apart. Wavenumbers are with the slab held still, so by the reduced mass the stretch of a bond to one of its atoms is too low, by up to about half where that atom is much the lighter.", "search": "The learned potential PET-MAD relaxed 112 starts, which were made by docking it at random sites. It then tried 64 changes to the lowest. Another learned potential relaxed 144 more starts. DFT relaxed 4 of the proposed structures.", "known_errors": ["Against 9 binding energies of H, O and small molecules on Ru, Rh and Ir, derived from measurements, the mean absolute error was 0.33 eV (29% of the mean size) in rev-vdW-DF2, 0.49 (43%) in r²SCAN+rVV10, 0.33 (29%) in optB88-vdW and 0.29 (25%) in RPBE. In rev-vdW-DF2, all of them were too strong. RPBE's error is mostly that of NH₃ and two alkanes, which it binds too weakly or not at all. In rev-vdW-DF2, 7 differences between them of over 0.2 eV (0.61 on average) were 25% off, and 100% had the right sign. So rev-vdW-DF2 missed our pass mark (0.2 eV and 25%, with differences under 50% off and 85% right in sign). Trends between faces are barely tested. No measured case had a halogen, a precursor or a large ligand, or was on Mo or a compound.", "A random 75 early fragments were searched again, about three times as hard and from another seed. In rev-vdW-DF2 that found a state over 0.1 eV lower (3% of a mean formation energy) in 6 of them, by at most 0.8 eV. The larger ones among them had had about 50 to 65 starts on PET-MAD, where later ones have 112."], "first_starts_that_became_something_else_on_PET-MAD": {"CH2CH* + I*": 90, "CH2C* + H* + I*": 1}, "adsorption_energy_eV": {"reaction": "CH2CHI(g) → CH2CHI*", "rev-vdW-DF2": -2.21, "r²SCAN+rVV10": -2.64, "optB88-vdW": -2.09, "RPBE": -0.87, "range": "1.77 eV, 91% of their mean size (0.55 eV without RPBE)", "signs": "agree"}, "formation_energy_eV": {"reaction": "2 CH4(g) + HI(g) → CH2CHI* + 3 H2(g)", "rev-vdW-DF2": 0.66, "r²SCAN+rVV10": 0.56, "optB88-vdW": 0.72, "RPBE": 2.18, "range": "1.62 eV, 157% of their mean size (0.16 eV without RPBE)", "signs": "agree"}, "desorption": {"about": "Whole, by detailed balance with an ideal gas, assuming that every collision sticks with no barrier, on 15 sites a nm². It may react sooner. The adsorbate's atoms vibrate harmonically on a rigid slab, with imaginary modes and those under 50 cm⁻¹ raised to that, which understates the entropy of what is loosely bound.", "°C": [200, 300, 400], "rev-vdW-DF2_zero_point_change_on_adsorbing_eV": 0.03, "free_energy_of_adsorption_at_10_Pa_eV": {"rev-vdW-DF2": [-0.83, -0.55, -0.27], "r²SCAN+rVV10": [-1.26, -0.98, -0.7], "optB88-vdW": [-0.71, -0.43, -0.15], "RPBE": [0.51, 0.79, 1.07]}, "log10_rate_constant_per_s": {"rev-vdW-DF2": [-5.0, -1.1, 1.7], "r²SCAN+rVV10": [-9.6, -4.8, -1.5], "optB88-vdW": [-3.8, 0.0, 2.6], "RPBE": [9.3, 10.8, 11.8], "range": [18.9, 15.6, 13.3], "range_without_RPBE": [5.8, 4.8, 4.1]}}, "in_rev-vdW-DF2": {"bonded": "C to 1 Pt (×2); I to 2 Pt", "bonds_to_the_slab_Å": {"C1–Pt(s)": [2.1], "C4–Pt(s)": [2.01], "I6–Pt(s)": [2.69, 2.79]}, "own_bonds_Å": {"C1–H2": 1.1, "C1–H3": 1.1, "C1–C4": 1.49, "C4–H5": 1.1, "C4–I6": 2.32}, "bader_charge_e": 0.24, "bader_charges_e": {"C1": -0.05, "H2": 0.05, "H3": 0.05, "C4": -0.17, "H5": 0.08, "I6": 0.27}, "work_function_eV": {"clean": 5.95, "with_it": 5.04}, "d_band_centre_of_the_bonded_atoms_when_clean_eV": -2.18, "largest_move_of_a_slab_atom_Å": 0.16, "wavenumbers_cm-1": "44 67 106 178 260 352 474 575 671 876 952 1023 1037 1111 1366 2946 2997 3016", "poses_and_their_eV_above_it_on_the_structures_mesh": [["C to 1 Pt (×2); I to 2 Pt", 0.0], ["C to 1 Pt (×2); I to 1 Pt", 0.52], ["C to 1 Pt (×2); I to 2 Pt", 0.56], ["C to 1 Pt (×2); I to 3 Pt", 0.57]], "structure_Å": "C1 0.00 0.00 2.12; H2 -0.88 0.43 2.62; H3 0.93 0.37 2.58; C4 0.04 -1.49 2.01; H5 0.65 -2.05 2.73; I6 -2.09 -2.35 2.35; Pt(s) -0.07 0.72 0.15; Pt(s) 0.31 -2.03 0.10; Pt(s) -2.02 -3.77 0.07; Pt(s) -2.42 -0.90 -0.01"}, "run_times": ["a search for a fragment's poses with the learned potential PET-MAD (82 atoms): 594 s on 16 vCPUs (AMD EPYC).", "relaxations with a learned potential, and not DFT (82 atoms): 19 s on one shared H100.", "rev-vdW-DF2 relaxation of a slab, 5 runs (76 to 82 atoms): 85 to 206 s each on 16 vCPUs (AMD EPYC, Intel Xeon).", "rev-vdW-DF2 single point on a slab, with a search for lower electronic states, 3 runs (76 to 82 atoms): 46 to 573 s each on 16 vCPUs (AMD EPYC, Intel Xeon).", "r²SCAN+rVV10 single point on a slab, with a search for lower electronic states, 2 runs (76 to 82 atoms): 208 to 577 s each on 16 vCPUs (AMD EPYC, Intel Xeon).", "optB88-vdW single point on a slab, with a search for lower electronic states, 2 runs (76 to 82 atoms): 71 to 236 s each on 16 vCPUs (AMD EPYC, Intel Xeon).", "RPBE single point on a slab, with a search for lower electronic states, 2 runs (76 to 82 atoms): 78 to 112 s each on 16 vCPUs (AMD EPYC).", "rev-vdW-DF2 force constants of an adsorbate by finite differences in the DFT code (82 atoms): 1,991 s on 16 vCPUs (Intel Xeon)."]}